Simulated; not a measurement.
{"formula": "Zn2BeO3", "space_group": "Imm2", "property": "point defect", "of": {"defect": "Be vacancy"}, "method": {"name": "HSE06 supercell at one k-point, with the atoms held where r²SCAN left them after a search in PBEsol, and corrected for its size", "program": "VASP 6.6.1, with our DFT code for the band gap and the permittivities, and pydefect 0.10.1 for the correction", "known_error": "This sort of defect wasn't checked systematically, but donors' levels deeper than 0.1 eV were 0.3 eV from measured ones on average, and anion vacancies' 0.5 eV; it binds localised holes less deeply than our study in r²SCAN, by up to 2 eV in the widest gaps."}, "notes": ["Charges from +4 to −2 were calculated, in a supercell of 96 atoms whose images lie 10.6 Å apart. There, at one mean-value k-point, away from Γ, VASP relaxed 49 defect structures with PBEsol, and then, with r²SCAN, the best at each charge that the defect held. A relaxation stops, often at its first step in the second functional, once it is predicted to gain under 4 meV more in the first or 8 meV in the second, and that gain is counted. One that runs out of steps may have up to 50 meV left. The size correction (after Kumagai and Oba) uses a static permittivity of 8.0 to 10.5 by axis.", "The remaining notes are on the crystal's structure and ground state.", "The gap of an oxide of Zn, Cd, In or tetravalent Sn in r²SCAN is often half the real one."], "caution": "Some of these results are doubtful; see the notes after them.", "structure": {"cell": {"a": 2.985, "b": 9.104, "c": 4.371}, "sites": [["Zn", "4d", 0, 0.3382, 0], ["Be", "2a", 0, 0, 0.0028], ["O", "2b", 0, 0.5, 0.298], ["O", "4d", 0, 0.1483, 0.2114]], "relaxed_in": "r²SCAN", "starting_structure": "a calculated one from the Alexandria database"}, "values": {"stable_charges": null, "transition_levels": null}, "ground_state": {"method": "r²SCAN", "program": "our DFT code", "energy_above_hull_meV_per_atom": 64, "magnetic_order": "none"}, "notes_on_the_results": {"notes": ["VASP then ran HSE06 on seven of the defect's structures and on the perfect cell, with the atoms held. Those are the states that were stable in r²SCAN or might become so, and the hybrid hasn't tested any other charge. The valence-band top is the perfect cell's highest level, moved by r²SCAN's step from its k-point to the true top, and the gap of 3.6 eV is HSE06's by our DFT code.", "Its levels in HSE06 aren't settled, since not every run finished soundly.", "Counting from the valence-band top, the study from r²SCAN's energies, in the same gap, has (+2/0) at 0.09 eV; (0/−1) unsettled at 1.27 eV; (−1/−2) at 1.84 eV. That study's energy at a charge of −1 isn't plain r²SCAN's, whose self-interaction tends to spread a carrier. The trapped hole's energy is taken from its orbital, as calculated in the same structure without that carrier. Not all of that study's levels are settled.", "These further numbers aren't settled. By HSE06's own states, at +3, +2, 0, −1 and −2, (+3/0) lies 0.27 eV above the valence-band top, (0/−1) lies 0.82 eV above the valence-band top and (−1/−2) lies 1.47 eV above the valence-band top."]}, "run_times": {"this_property": ["Our DFT code, r²SCAN single point (6 atoms, 144 k-points): 5 s on 4 vCPUs (Intel Xeon 6975P-C).", "Our DFT code, HSE06 single point (6 atoms, 144 k-points): 10 s on 16 vCPUs (AMD EPYC).", "Our DFT code, r²SCAN single point with band energies (6 atoms, 384 k-points, bands at 4 k-points): 4 s on 4 vCPUs (AMD EPYC).", "Our DFT code, r²SCAN DFPT Γ-point phonons, permittivity and Born charges with their ground state (6 atoms, 243 k-points, further k-points of its own for the field's response): 36 s on 4 vCPUs (Intel Xeon 6975P-C).", "pydefect, finite-size charge corrections, 64 runs: 2 to 5 s each on 4 vCPUs (AMD EPYC), summing to 3.1 min.", "Its runs, timed or not, include those on the perfect crystal, and the semilocal search for the defect's structures."]}}